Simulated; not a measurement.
{"formula": "KMnF3", "space_group": "Pm-3m", "property": "relaxed structure and ground state", "method": {"name": "r²SCAN+D3", "program": "dft", "in_general": "The crystal is relaxed with density functional theory in a plane-wave PAW code, using r²SCAN+D3, with spin. That is r²SCAN, a meta-GGA functional, with the D3(BJ) correction for dispersion forces. DFT starts from a learned potential's guess (PET-MAD or PET-OMat) where that lies near the starting structure, and from the starting structure too where the guess goes far. A few collinear magnetic orders are tried wherever a moment survives, and the relaxation keeps the starting symmetry unless such an order lowers it. All this is at 0 K, for perfectly ordered crystals, without zero-point energy, spin–orbit coupling or a Hubbard U. D3 adds an attraction between pairs of atoms, whose strength goes by their elements and their numbers of neighbours. It is used with Becke–Johnson damping and without its three-body term. D4 has one, but its pair terms differ too, since they depend on charges and have other fitted numbers. In the binding between layers, chains or molecules, that difference outweighed the triples in about half of 38 crystals that we compared. For some elements the pairs' strength can change abruptly with the number of neighbours, which put steps of up to 75 meV per atom in the energies of their measured crystals as we scaled the cells. Such steps turned up with Cr, Mn, Fe, Co, Ni, Ge, Mo, Tc, Ru, Pd, In, Sn, W, Re, Tl and Pb, though seldom with some of them."}, "notes": ["The dispersion term of r²SCAN+D3 can change abruptly with an atom's number of neighbours. As we scaled measured crystals' cells, this put steps of up to 75 meV per atom in the energies of some with Mn. We didn't check this crystal or its elements' references for such a step. One could make its cell and energy wrong."], "values": {"volume_Å3_per_atom": 14.54, "density_g_per_cm3": 3.45, "formation_energy_eV_per_atom": -3.023, "band_gap_eV": 3.31, "least_direct_gap_eV": 3.43, "magnetic_order": "antiferromagnetic", "net_spin_moment_μB_per_formula_unit": 0.0, "largest_atomic_spin_moment_μB": 4.18}, "structure": {"cell": {"a": 4.174}, "sites": [["K", "1a", 0, 0, 0], ["Mn", "1b", 0.5, 0.5, 0.5], ["F", "3c", 0, 0.5, 0.5]], "relaxed_in": "r²SCAN+D3", "starting_structure": "a measured one from the Crystallography Open Database", "before_relaxation": {"space_group": "Pm-3m", "cell": {"a": 4.189}, "sites": [["K", "1a", 0, 0, 0], ["Mn", "1b", 0.5, 0.5, 0.5], ["F", "3c", 0, 0.5, 0.5]]}}, "measured": ["Measured at 298 K: a = 4.189 Å (Ivanov et al., Acta Crystallographica B, 2004; COD 2102562). The relaxed volume is 1.1% smaller."], "notes_on_the_results": {"notes": ["Relaxed KMnF₃: space group Pm-3m, 5 atoms in the primitive cell, 14.54 Å³ per atom, 3.45 g/cm³", "Neighbours: K has 12 F at 2.95 Å [KF₁₂ cuboctahedron]. Mn has 6 F at 2.09 Å [MnF₆ octahedron]. F has 2 Mn at 2.09 Å (180° apart) and 4 K at 2.95 Å. The shortest K–Mn distance is 3.61 Å.", "Formation energy: −3.023 eV per atom, from bcc K (space group Im-3m), antiferromagnetic δ-Mn (space group Im-3m, not its usual form) and F₂ molecules.", "Magnetism: antiferromagnetic, with no net moment. Spins are opposed in all of the Mn–Mn pairs at 4.17 Å and in none at 5.90 Å. The spins form alternating (111) layers, 2.4 Å apart. The pairs that F bridges at over 140° are Mn–F–Mn at 4.17 Å (180°), all opposed. The moments within atomic spheres, whose radii are about 0.4 of each atom's shortest bond and so grow with it, are Mn ±4.18 μB.", "This is the lowest state found from four collinear starts. On the structure relaxed from parallel spins, rougher runs with fewer k-points give the states these energies in meV per Mn, by the share of Mn–Mn pairs that are opposed: this order (all at 4.17 Å), −54; 2/3 at 4.17 Å, −38; 1/3 at 4.17 Å, −19.5; parallel, 0. With the full k-points, and relaxed only where that promised a gain, this state lies 54 meV per Mn below parallel spins. This order promised next to none, so its structure is the one to which the parallel start relaxed.", "Band gap (r²SCAN+D3): 3.31 eV, indirect. The least direct gap is 3.43 eV. That is in the zone of the magnetic cell, which is twice as large as the crystal's primitive cell and folds its bands."]}, "run_times": {"this_calculation": ["r²SCAN+D3 single point, 9 runs (spin-polarised): from 3 s (5 atoms, 128 k-points) to 6 s (10 atoms, 7×7×7 k-mesh) on 4 vCPUs (AMD EPYC), summing to 39 s.", "r²SCAN+D3 relaxation (5 atoms, 128 k-points, spin-polarised, 5 steps): 5 s on 4 vCPUs (AMD EPYC).", "r²SCAN+D3 single point with band energies, 2 runs (10 atoms, 7×7×7 k-mesh, spin-polarised): 7 s (bands at 12 k-points) and 9 s (bands at 33 k-points) on 4 vCPUs (AMD EPYC).", "s-dftd3, D3 dispersion energies at several volumes (5 atoms): 1 s on 4 vCPUs (AMD EPYC).", "Together these used 4.1 vCPU-minutes."]}}